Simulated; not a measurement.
{"formula": "La7Bi2SbN2", "space_group": "I4/mmm", "property": "Mössbauer parameters", "of": {"nucleus": "121Sb"}, "method": {"name": "r²SCAN+rVV10", "program": "dft", "known_error": "In our tests its isomer shifts missed 16 measured ones by 0.5 mm/s on average, and its quadrupole couplings missed 83 measured ones of various elements, three of them Sb's, by 10% in the median."}, "notes": ["The parameters are for atoms at rest. Velocities are for the γ ray of 37.13 keV. The coupling is eQVzz, for the ground level's tabulated quadrupole moment Q of −543 mb (Stone, IAEA, INDC(NDS)-0833, 2021).", "The isomer shift is against InSb, from the density at the nucleus by a straight line that is fitted to the measured shifts of 16 sites. In our tests that line put InSb itself at +0.47 mm/s, and not at zero. How well it ranks similar crystals hasn't been tested.", "Spin–orbit coupling is left out, which can move the gradients at and beside Bi and Sb. In our tests it moved some heavy elements' by next to nothing, and Bi's in Bi₂Se₃ by over half."], "caution": "Some of these results are doubtful; see the notes after them.", "structure": {"cell": {"a": 5.027, "c": 26.842}, "sites": [["La", "2a", 0, 0, 0], ["La", "4e", 0, 0, 0.191], ["La", "8g", 0, 0.5, 0.0885], ["Bi", "4e", 0, 0, 0.3185], ["Sb", "2b", 0, 0, 0.5], ["N", "4e", 0, 0, 0.1013]], "relaxed_in": "r²SCAN+rVV10", "starting_structure": "a calculated one from the Alexandria database"}, "values": {"sites": {"Sb": {"isomer_shift_mm_per_s": 1.7, "quadrupole_coupling_mm_per_s": 0.38, "Vzz_1e21_V_per_m2": -0.87, "asymmetry": 0, "Vzz_axis": "along c"}}}, "ground_state": {"method": "r²SCAN+rVV10", "program": "dft", "energy_above_hull_meV_per_atom": 36, "magnetic_order": "none"}, "notes_on_the_results": {"notes": ["At Sb, a coarser mesh of k-points changes the quadrupole coupling by 0.07 mm/s.", "By Löwdin's projections, Sb's valence shell holds 1.48 s and 3.65 p electrons, of which the p orbital along the axis of Vzz holds 1.22 electrons, and the two across it 1.21 each on average. These counts move charge from anions to cations, so they compare only between sites with like neighbours, and to about 0.03 electron. In our tests an imbalance of under 0.2 electron followed the gradient poorly. In a few test crystals an s electron was worth about −19 mm/s of shift, and a p electron +1."]}, "run_times": {"this_property": ["r²SCAN+rVV10 single point with electric field gradients (12 atoms, 675 k-points): 19 s on 16 vCPUs (AMD EPYC).", "r²SCAN+rVV10 single point with electric field gradients (12 atoms, 256 k-points): 35 s on 4 vCPUs (AMD EPYC).", "r²SCAN+rVV10 single point (12 atoms, 256 k-points): 42 s on 4 vCPUs (AMD EPYC).", "Together these used 10 vCPU-minutes."]}}